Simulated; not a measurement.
{"property": "core-level binding energies and their shifts (XPS)", "surface": "bare monoclinic ZrO₂(-111)", "species": "ZrCp(NMe2)3 ((cyclopentadienyl)tris(dimethylamido)zirconium), adsorbed whole. Its Zr is bonded to 1 O of the surface; 3 of its N are each bonded to 1 Zr of the surface.", "structure_from": "r²SCAN+rVV10 in our DFT code relaxed it, after a search with a learned potential. It's a structure in which the adsorbate stays whole, but not the lowest. In that functional it lies at -2.75 eV from the clean slab and the free adsorbate.", "series": ["Core levels after adsorption of compounds of Zr on bare monoclinic ZrO₂(-111), changing the ligands", "Core levels after adsorption of ZrCp(NMe2)3 on bare oxides, changing the oxide", "Core levels after adsorption of ZrCp(NMe2)3 on monoclinic ZrO₂(-111), changing how the surface is ended"], "slab": "The slab was cut from the bulk crystal, with 3 trilayers, of which the lowest is held. Its back is bare and relaxed. Here its cell has 72 O, 37 Zr, 11 C, 23 H and 3 N in all, on 1.33 nm², which makes 0.75 of the added species per nm².", "definition": "A binding energy is the energy that takes one electron out of that atom's core shell, with the other electrons relaxed and the nuclei held, as in the main line of an X-ray photoelectron spectrum (XPS). It counts from the clean face's vacuum level, with the substrate's own lines held where they are on the clean face, as spectra are aligned in practice. A measured spectrum counts from the sample's Fermi level, and so lies several eV lower, so it's the distances between the lines here, the substrate's included, that compare with one. A shift is this line less the other, so that a positive one is a higher binding energy. Its initial-state part is the change in the depth of the shell's Kohn–Sham level without a hole, and its final-state part is the rest, which is negative where the hole is better screened. Satellites, multiplets and vibrations are left out.", "method": "Plane-wave PAW DFT in VASP 6.6.1, in r²SCAN, HSE06 and PBEsol, all on that one structure, with a cutoff of 450 eV, real-space projectors, Gaussian smearing of 0.05 eV, the Γ point, and the Coulomb kernel cut off across the vacuum. The PAW files are O, Zr_sv, C, H and N_GW. Each energy is the difference of two self-consistent total energies, with and without the hole (ΔSCF). The hole is spherical and has no spin, and the rest of the core is frozen. The runs have no spin. The electron leaves the slab. Our own classical correction turns the thin slab, with a hole in every cell, into a thick solid with one hole. It treats the hole as a charge in a layered dielectric (after Komsa and Pasquarello, Phys. Rev. Lett. 110, 095505, 2013), whose permittivity is the slab's own answer to a field in r²SCAN. With a hole the bands' fillings are held, with few or no empty bands, so VASP's warnings of too few bands and of their order are expected. The energy is minimised until a step gains under 3 meV, or for at most 16 steps (twice, if those still gain over 30), in PBEsol from the ground state's orbitals, and then in each other functional from the last one's. That aims at the state which grows out of the ground state, though where the hole pulls an empty level down, electrons can drift into it. Charges are Bader's, from critic2, and count the hole's own. They're only a rough guide to a shift, since a hole makes its atom's basin swell, and the border between two atoms of one element moves easily. So a species' gain of Bader electrons overstates what the hole draws from the slab, most of all where its atom is bonded to the surface. A bond here is a distance within about 0.4 Å of the sum of two covalent radii.", "scale": "The calculation gives only differences, so each functional is made to match one measured line of each element, which no shift depends on: Zr 3d5/2 at 178.8 eV from the Fermi level in zirconium (as given by the X-Ray Data Booklet), with HSE06 made to match r²SCAN on ZrCl4 gas instead; N 1s at 405.52 eV in NH3 gas (as given by Jana and Herbert, 2023); C 1s at 290.84 eV in CH4 gas (as given by Wang and Chong, 2025); O 1s at 539.9 eV in H2O gas (as given by Ozaki et al., 2016). ", "known_errors": "Our lab check was on OH, water and small molecules on oxides, half of them on TiO₂. r²SCAN missed 14 measured shifts between two lines of one element in one sample by 0.30 eV on average, or 11% of their mean size (HSE06 by 0.31 eV and PBEsol by 0.29 eV), and by 1.1 at most, and had the right sign in 14 of the 14 of 0.2 eV or more. It missed 4 distances between lines of unlike elements by 0.34 eV on average, or 0.16% (HSE06 by 0.26 eV and PBEsol by 0.53 eV), and by 0.5 at most. That met our own marks. It had no case like this one, with such a species on this sort of substrate, so these values' errors may be larger. A transition metal's own line in a compound is less sure: r²SCAN missed 6 measured shifts of Ti, Cr, Fe and Co between gases by 0.45 eV on average, or 18% (HSE06 by 0.30 eV). The scale of Zr is set in a metallic crystal, and carries over to other materials less well. On such scales r²SCAN's binding energies of gases were off from measurements by -0.1 to +0.1 eV for Sn, -1.2 to -0.3 eV for Ti, -1.1 to -0.3 eV for Cr, +0.3 to +0.4 eV for Fe and +0.2 to +0.9 eV for Co (at most 0.3%), and no other element was tested. A distance between such a line and another element's has that error too, and shifts between like compounds should be surer. On the molecules by which we chose the PAW files, r²SCAN's shifts differed on average from those of all-electron PySCF, whose whole core relaxes, by 0.05 eV for Zr (2%; 4 molecules; 0.05 eV in the final-state part alone), 0.04 eV for N (1%; 8 molecules; 0.02 eV in the final-state part alone), 0.05 eV for C (1%; 10 molecules; 0.03 eV in the final-state part alone) and 0.03 eV for O (2%; 8 molecules; 0.05 eV in the final-state part alone). In tests on a few insulators and semiconductors, a line moved by 0.03 eV on average and 0.16 at most with the holes twice as far apart, at the same coverage (21 holes, in PBEsol); by 0.03 eV on average and 0.10 at most with a thicker slab (9 holes, in PBEsol); by 0.01 eV on average and 0.08 at most with a finer k-mesh (15 holes, in PBEsol); by 0.03 eV on average and 0.13 at most with a cutoff of 600 eV and exact projectors (9 holes, in r²SCAN). Between our thin slabs of one compound, the distance of the substrate's own lines from each other varies by up to about 0.4 eV (0.7 in SrTiO₃). No shift of a surface species from a free molecule was checked against measurements, and such a one also has the error of the face's vacuum level. The lines are for this coverage, and include the field of the species in the other cells. In three PBEsol tests outside metals, a quarter of the coverage moved a line by 0.14 to 0.37 eV, or 14 to 27% of the species' change to the vacuum level. A line also depends on its structure: bonds 0.02 Å shorter moved one molecule's Hf 4f by 0.22 eV.", "substrate": {"about": "Its own lines are of a hole on one atom near the clean slab's middle, which is only 4 Å under its outermost atoms, moved by their initial-state shifts to the mean of that element's atoms there.", "binding_energy_eV": {"Zr 3d5/2": {"r²SCAN": 186.73, "HSE06": 186.76, "PBEsol": 186.43}, "O 1s": {"r²SCAN": 535.15, "HSE06": 535.18, "PBEsol": 535.34}}, "standard_deviation_of_those_atoms'_levels_in_r²SCAN_eV": {"Zr": 0.09, "O": 0.29}, "electronic_permittivity_in_the_slab's_middle_in_r²SCAN": 4.9, "change_of_the_vacuum_level_from_the_clean_face's_in_r²SCAN_eV": -1.04}, "lines": [{"line": "Zr 3d5/2", "atom": "Zr1", "which_is": "Zr in ZrCp(NMe2)3, bonded to 3 N, H and 5 C, and to O of the surface", "atoms_like_it_with_itself": 1, "bond_lengths_ang": {"N": [2.22, 2.24, 2.34], "H": [2.3], "C": [2.6, 2.61, 2.63, 2.63, 2.64], "surface O": [2.13]}, "height_over_the_clean_face's_outermost_heavy_atom_ang": 1.9, "binding_energy_eV": {"r²SCAN": 186.84, "HSE06": 186.85, "PBEsol": 186.53}, "shifts": [{"from": "the substrate's own line", "eV": {"r²SCAN": 0.11, "HSE06": 0.08, "PBEsol": 0.11}, "initial-state_part_in_r²SCAN_eV": 0.54, "final-state_part_in_r²SCAN_eV": -0.43}, {"from": "free ZrCp(NMe2)3's Zr bonded to 3 N and 5 C", "eV": {"r²SCAN": 1.38, "HSE06": 1.45, "PBEsol": 1.34}, "initial-state_part_in_r²SCAN_eV": 2.53, "final-state_part_in_r²SCAN_eV": -1.15}], "in_r²SCAN": {"bader_charge_without_and_with_the_hole_e": [2.35, 2.19], "species'_gain_of_bader_electrons_with_the_hole": 0.29, "correction_for_the_hole's_images_already_included_eV": 2.72}}, {"line": "N 1s", "atom": "N2", "which_is": "N in ZrCp(NMe2)3, bonded to 2 C and Zr, and to Zr of the surface", "atoms_like_it_with_itself": 3, "bond_lengths_ang": {"C": [1.47, 1.47], "Zr": [2.34], "surface Zr": [2.43]}, "height_over_the_clean_face's_outermost_heavy_atom_ang": 1.3, "binding_energy_eV": {"r²SCAN": 403.27, "HSE06": 403.37, "PBEsol": 403.45}, "shifts": [{"from": "free ZrCp(NMe2)3's N bonded to 2 C and Zr (the mean of 3 such atoms, at 402.79 eV in r²SCAN, which lie from 402.59 to 402.92)", "eV": {"r²SCAN": 0.48, "HSE06": 0.56, "PBEsol": 0.46}, "initial-state_part_in_r²SCAN_eV": 1.62, "final-state_part_in_r²SCAN_eV": -1.14}], "in_r²SCAN": {"bader_charge_without_and_with_the_hole_e": [-1.28, -1.21], "species'_gain_of_bader_electrons_with_the_hole": 0.2, "range_of_the_like_atoms'_initial-state_shifts_from_this_one_eV": [-0.08, 0.3], "correction_for_the_hole's_images_already_included_eV": 2.62}}, {"line": "C 1s", "atom": "C3", "which_is": "C in ZrCp(NMe2)3, bonded to 3 H and N", "atoms_like_it_with_itself": 6, "bond_lengths_ang": {"H": [1.09, 1.1, 1.1], "N": [1.47]}, "height_over_the_clean_face's_outermost_heavy_atom_ang": 2.0, "binding_energy_eV": {"r²SCAN": 290.59, "HSE06": 290.65, "PBEsol": 290.55}, "shifts": [{"from": "free ZrCp(NMe2)3's C bonded to 3 H and N", "eV": {"r²SCAN": -0.22, "HSE06": -0.16, "PBEsol": -0.25}, "initial-state_part_in_r²SCAN_eV": 0.97, "final-state_part_in_r²SCAN_eV": -1.19}], "in_r²SCAN": {"bader_charge_without_and_with_the_hole_e": [0.33, -0.79], "species'_gain_of_bader_electrons_with_the_hole": 0.15, "range_of_the_like_atoms'_initial-state_shifts_from_this_one_eV": [-0.08, 0.3], "correction_for_the_hole's_images_already_included_eV": 2.67}}, {"line": "C 1s", "atom": "C4", "which_is": "C in ZrCp(NMe2)3, bonded to H, 2 C and Zr", "atoms_like_it_with_itself": 5, "bond_lengths_ang": {"H": [1.08], "C": [1.41, 1.41], "Zr": [2.63]}, "height_over_the_clean_face's_outermost_heavy_atom_ang": 4.1, "binding_energy_eV": {"r²SCAN": 290.1, "HSE06": 290.23, "PBEsol": 290.16}, "shifts": [{"from": "free ZrCp(NMe2)3's C bonded to H, 2 C and Zr", "eV": {"r²SCAN": 0.27, "HSE06": 0.28, "PBEsol": 0.26}, "initial-state_part_in_r²SCAN_eV": 1.21, "final-state_part_in_r²SCAN_eV": -0.94}], "in_r²SCAN": {"bader_charge_without_and_with_the_hole_e": [-0.21, -1.3], "species'_gain_of_bader_electrons_with_the_hole": 0.2, "range_of_the_like_atoms'_initial-state_shifts_from_this_one_eV": [0.0, 0.05], "correction_for_the_hole's_images_already_included_eV": 2.87}}, {"line": "Zr 3d5/2", "atom": "Zr5", "which_is": "surface Zr bonded to 6 O, and to N of the species", "atoms_like_it_with_itself": 3, "bond_lengths_ang": {"O": [2.09, 2.11, 2.13, 2.14, 2.24, 2.28], "species N": [2.43]}, "height_over_the_clean_face's_outermost_heavy_atom_ang": -1.0, "binding_energy_eV": {"r²SCAN": 186.71, "HSE06": 186.75, "PBEsol": 186.38}, "shifts": [{"from": "the substrate's own line", "eV": {"r²SCAN": -0.02, "HSE06": -0.01, "PBEsol": -0.04}, "initial-state_part_in_r²SCAN_eV": 0.05, "final-state_part_in_r²SCAN_eV": -0.07}], "in_r²SCAN": {"bader_charge_without_and_with_the_hole_e": [2.63, 2.65], "range_of_the_like_atoms'_initial-state_shifts_from_this_one_eV": [-0.28, 0.11], "correction_for_the_hole's_images_already_included_eV": 2.4}}, {"line": "O 1s", "atom": "O6", "which_is": "surface O bonded to 3 Zr, and to Zr of the species", "atoms_like_it_with_itself": 1, "bond_lengths_ang": {"Zr": [2.24, 2.28, 2.4], "species Zr": [2.13]}, "height_over_the_clean_face's_outermost_heavy_atom_ang": -0.3, "binding_energy_eV": {"r²SCAN": 535.39, "HSE06": 535.42, "PBEsol": 535.55}, "shifts": [{"from": "the substrate's own line", "eV": {"r²SCAN": 0.24, "HSE06": 0.24, "PBEsol": 0.21}, "initial-state_part_in_r²SCAN_eV": 0.27, "final-state_part_in_r²SCAN_eV": -0.03}], "in_r²SCAN": {"bader_charge_without_and_with_the_hole_e": [-1.35, -0.84], "correction_for_the_hole's_images_already_included_eV": 2.5}}], "agreement_of_the_functionals": {"shifts_whose_sign_they_agree_on": 5, "shifts_whose_sign_they_disagree_on": 0, "other_shifts_within_0.1_eV_of_zero_in_one_or_more": 2, "their_mean_span": "0.06 eV, or 15% of the shifts' mean size"}, "clean_face's_top_atoms'_binding_energies_in_r²SCAN_eV": ["O bonded to 2 Zr, 0.0 Å deep: 534.21", "Zr bonded to 6 O, 1.4 Å deep: 186.75", "O bonded to 3 Zr, 0.4 Å deep: 534.88", "Zr bonded to 7 O, 1.4 Å deep: 186.50", "O bonded to 4 Zr, 2.1 Å deep: 535.05", "O bonded to 3 Zr, 0.9 Å deep: 534.73", "O bonded to 3 Zr, 2.5 Å deep: 534.99"], "structure": {"about": "In Å, with z along the outward normal. The atoms with lines are numbered, and the rest of the species and the slab's nearest atoms follow.", "cell_ang": [[11.97, 0.0, 0.0], [-4.981, 11.115, 0.0], [0.0, 0.0, 24.0]], "atoms": ["Zr1 0.00 0.00 0.00", "N2 1.02 -2.04 -0.50", "C3 0.62 -3.30 0.15", "C4 1.25 0.35 2.29", "Zr5 0.46 -2.16 -2.87", "O6 -0.05 -0.07 -2.13", "C -1.03 0.19 2.39", "C 0.05 1.09 2.41", "C 0.90 -1.01 2.25", "C -0.50 -1.12 2.29", "H -2.07 0.45 2.48", "H -0.02 2.16 2.51", "H 2.25 0.75 2.27", "H 1.60 -1.83 2.23", "H -1.06 -2.04 2.28", "C -2.39 -1.10 -0.19", "N -2.15 0.30 -0.55", "C -3.26 1.10 -0.03", "H -2.74 -1.20 0.84", "H -3.10 -1.60 -0.86", "H -1.48 -1.73 -0.30", "H -3.31 1.08 1.07", "H -4.21 0.68 -0.39", "H -3.20 2.14 -0.35", "C 2.46 -1.91 -0.31", "H 2.75 -2.03 0.74", "H 3.01 -2.71 -0.84", "H 2.83 -0.94 -0.67", "H 1.15 -4.14 -0.31", "H 0.90 -3.32 1.21", "H -0.44 -3.48 0.06", "C -0.60 2.97 -0.02", "N 0.56 2.12 -0.34", "C 1.74 2.73 0.29", "H -1.43 2.80 -0.71", "H -0.34 4.03 -0.13", "H -0.99 2.82 0.99", "H 2.62 2.11 0.12", "H 1.94 3.71 -0.16", "H 1.60 2.88 1.36", "O -3.84 -2.85 -1.91", "O 2.44 -1.54 -3.17", "O -0.81 -3.75 -2.30", "O 0.45 -2.51 -4.97", "O 1.68 -3.91 -2.79", "O 2.62 0.91 -1.84", "O -1.56 -1.60 -3.66", "Zr -2.06 0.36 -3.03", "O 4.92 -7.25 -2.47", "Zr 1.09 1.97 -2.68", "O -4.01 -0.20 -2.82", "O 2.39 3.57 -2.71", "O 1.77 -8.95 -2.99", "Zr 3.58 -3.35 -3.34", "O -0.81 1.86 -3.87", "O 1.93 -6.47 -1.87", "Zr 3.01 -7.28 -3.34", "Zr 0.38 -5.60 -2.76", "Zr -0.25 -9.54 -3.03", "Zr -5.31 -1.86 -2.82", "Zr 3.66 0.13 -3.34", "O -1.46 -11.08 -2.30", "O 5.45 -3.75 -2.42", "Zr -2.64 -3.59 -3.33"]}, "run_times": ["the ground state of a slab in VASP, in PBEsol and then r²SCAN and then HSE06, with its answer to a field (146 atoms): 3,362 s on 16 vCPUs (AMD EPYC).", "a core hole of a slab in VASP, in PBEsol and then r²SCAN and then HSE06, 6 runs (146 atoms): 1,630 to 2,797 s each on 16 vCPUs (AMD EPYC, Intel Xeon)."]}